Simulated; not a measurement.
{"formula": "YMnSi", "space_group": "Pnma", "property": "orbital make-up of the electronic states", "method": {"name": "r²SCAN, with Löwdin's projections of the states", "program": "our DFT code", "known_error": "In our tests on 61 crystals, our DFT code and VASP agreed within 0.05 eV on a centre and 1 point on a share nine times in ten, but another choice of orbitals often changes a share by 10 to 60% of itself, and typically moves a centre by 0.1 eV, or by 0.3 for an early metal's d and 0.7 for a metal's p."}, "notes": ["Our DFT code projects the states on free atoms' orbitals, made orthogonal by Löwdin's method, and our own script averages over energy, so counts and shares are approximate.", "A shell's centre is the mean energy of the middle 80% of its filled states, over all its element's atoms, and its marks are the means around their 10% and 90% points. Its count includes its share of the bonds, so a formally empty shell has one too.", "Energies are from the Fermi level, and states are counted down to −12 eV, or −17 for Y 4d and Si 3p. A shell may have gaps between its marks, so its centre is a mean and needn't be a level. Weight in a distant band can pull a mark far out, and the centre too.", "Densities of states are of both spins, and are converged to about 5%, except beside narrow peaks and in dips. Those at the Fermi level are averaged over about 0.1 eV, so beside a steep edge they take in its tail.", "The rest of the states lies in shells that aren't named, such as most elements' outer s, or in no orbital, as between the atoms. Most metals' empty p shells aren't projected on, so their neighbours' counts and shares take in part of that weight.", "The d shell of Y is wide enough to take in part of the neighbours' states, so its weight in the filled states and at the Fermi level can be too high.", "The remaining notes are on the crystal's structure and ground state.", "A non-collinear magnetic order, of which none was calculated, may be lower.", "r²SCAN can give a metal moments that are too large, or that the real one lacks, and can choose the wrong order.", "r²SCAN's large moments on Mn made several metals' volumes over 5% too large in our tests."], "caution": "The crystal's structure or ground state is in some doubt; see the notes after the results.", "structure": {"cell": {"a": 6.983, "b": 4.123, "c": 7.997}, "sites": [["Y", "4c", 0.018, 0.25, 0.1836], ["Mn", "4c", 0.1445, 0.25, 0.5619], ["Si", "4c", 0.2795, 0.25, 0.8864]], "relaxed_in": "r²SCAN", "starting_structure": "a calculated one from the Materials Cloud three-dimensional crystals database, as copied in the data set Massive Atomic Diversity"}, "values": {"filled_shells": {"Y 4d": {"electrons_per_atom": 2.2, "centre_eV": -2.23, "lower_mark_eV": -6.5, "upper_mark_eV": -0.2}, "Mn 3d": {"electrons_per_atom": 5.6, "centre_eV": -3.05, "lower_mark_eV": -4.1, "upper_mark_eV": -1.1}, "Si 3p": {"electrons_per_atom": 3.4, "centre_eV": -2.67, "lower_mark_eV": -4.6, "upper_mark_eV": -1.1}}, "states_at_the_fermi_level_per_eV_per_atom": 0.79, "mean_states_per_eV_per_atom_in_ranges_from_the_fermi_level": {"−1.5 to 0 eV": 0.58, "−0.3 to 0 eV": 0.75, "0 to 0.3 eV": 0.6, "0 to 1.5 eV": 0.7}, "shares_at_the_fermi_level_percent": {"Y 4d": 45, "Mn 3d": 36, "Si 3p": 7, "the rest": 12}, "states_at_the_fermi_level_per_eV_per_atom_of_its_element": {"Y 4d": 1.08, "Mn 3d": 0.85, "Si 3p": 0.16}}, "ground_state": {"method": "r²SCAN", "program": "our DFT code", "energy_above_hull_meV_per_atom": 16, "magnetic_order": "antiferromagnetic"}, "notes_on_the_results": {"notes": ["Within 1.5 eV of the Fermi level the density of states, per eV and atom and averaged over about 0.1 eV, is highest (1.20) at +1.00 eV. Within 1.5 eV of the Fermi level it is lowest (0.31) at −0.65 eV.", "The remaining notes are on the crystal's structure and ground state.", "The crystal lies 16 meV per atom above another structure of this formula, one from the Materials Project in space group P4/nmm."]}, "run_times": {"this_property": ["Our DFT code, r²SCAN single point with density of states (12 atoms, 225 k-points, 1,440-point k-mesh for the density of states, spin-polarised): 1.7 min on 16 vCPUs (AMD EPYC)."]}}